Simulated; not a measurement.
{"series": "on β-Si₃N₄(0001) with 6.0 NH₂ and 6.0 NH per nm²: SiH₂(NHtBu)₂ loses one NHtBu after another, the first as it arrives from the gas", "what_changes": "the number of ligands already lost", "about": "These values are gathered from the members' own records, and the series may have further members that aren't given here. A pair of members is compared in the methods that have both. The methods disagree on it if two put it in opposite orders, each by more than any stated margin, and it's otherwise too close to tell if one is within that margin. Signs are counted likewise. A percentage is null where the mean size is within the margin. Agreement between methods doesn't show that they're right.", "quantities": [{"quantity": "the barrier from the lowest earlier minimum on the surface to the saddle, in eV", "methods_and_checks": ["Plane-wave PAW DFT on slabs in the DFT code, with no zero-point terms. A learned potential proposed the structures, r²SCAN+rVV10 converged them, and any other method is a single point on those. This sort of step missed our check against measurements. Against 4 measured apparent activation energies, of silanes with silica's OH and of water with Al–CH₃, with zero-point terms added, r²SCAN+rVV10 was off by 0.27 eV on average (31% of their mean size), and too low in 2. On the same structures the error was 0.26 eV (30%) in HSE06-D3(BJ), 0.28 eV (33%) in rev-vdW-DF2, 0.48 eV (56%) in RPBE. Of 5 differences over 0.3 eV between those cases, r²SCAN+rVV10 had the right sign in 3, and was off by 0.45 eV (55%) on average. One reference was measured in supercritical CO₂, and one is our slope through two measured rates. No barrier of a metal precursor, or on a nitride, was checked. As a rough test of energies, one molecule's ligand exchanges in r²SCAN+rVV10 released this share of a whole cycle's measured heat, which includes the film's condensation: 72% for Al₂O₃. RPBE has no dispersion term, so can put a state that dispersion binds, as it does a large adsorbed molecule, far too high. The methods' agreement is therefore also counted without it. A value “on a cluster” is a hybrid's on the slab, corrected to the named method on a cluster that is cut from it, and so isn't independent of that hybrid's."], "members": [{"member": "0", "r²SCAN+rVV10": 1.44, "CCSD(T) on a cluster": 1.6, "HSE06-D3(BJ)": 1.41, "rev-vdW-DF2": 1.4, "RPBE": 1.76, "ωB97M-V": 1.63}, {"member": "1", "r²SCAN+rVV10": 2.05, "CCSD(T) on a cluster": 2.1, "HSE06-D3(BJ)": 1.97, "rev-vdW-DF2": 1.99, "RPBE": 2.36, "ωB97M-V": 2.08}], "agreement": {"margin": 0.03, "all methods but CCSD(T) on a cluster and RPBE": {"on_each_member's_sign": {"agree": 2, "disagree": 0}, "on_each_pair's_order": {"agree": 1, "disagree": 0}}, "all methods": {"on_each_member's_sign": {"agree": 2, "disagree": 0}, "on_each_pair's_order": {"agree": 1, "disagree": 0}}, "HSE06-D3(BJ) against r²SCAN+rVV10": {"on_each_member's_sign": {"agree": 2, "disagree": 0}, "on_each_pair's_order": {"agree": 1, "disagree": 0}, "mean_difference": -0.055, "mean_absolute_difference_as_percent_of_the_mean_size": 3.2, "mean_absolute_difference_in_changes_between_members_as_percent_of_their_mean_size": 8.2}, "rev-vdW-DF2 against r²SCAN+rVV10": {"on_each_member's_sign": {"agree": 2, "disagree": 0}, "on_each_pair's_order": {"agree": 1, "disagree": 0}, "mean_difference": -0.05, "mean_absolute_difference_as_percent_of_the_mean_size": 2.9, "mean_absolute_difference_in_changes_between_members_as_percent_of_their_mean_size": 3.3}, "ωB97M-V against r²SCAN+rVV10": {"on_each_member's_sign": {"agree": 2, "disagree": 0}, "on_each_pair's_order": {"agree": 1, "disagree": 0}, "mean_difference": 0.11, "mean_absolute_difference_as_percent_of_the_mean_size": 6.3, "mean_absolute_difference_in_changes_between_members_as_percent_of_their_mean_size": 26.2}, "CCSD(T) on a cluster against r²SCAN+rVV10": {"on_each_member's_sign": {"agree": 2, "disagree": 0}, "on_each_pair's_order": {"agree": 1, "disagree": 0}, "mean_difference": 0.105, "mean_absolute_difference_as_percent_of_the_mean_size": 6.0, "mean_absolute_difference_in_changes_between_members_as_percent_of_their_mean_size": 18.0}, "RPBE against r²SCAN+rVV10": {"on_each_member's_sign": {"agree": 2, "disagree": 0}, "on_each_pair's_order": {"agree": 1, "disagree": 0}, "mean_difference": 0.315, "mean_absolute_difference_as_percent_of_the_mean_size": 18.1, "mean_absolute_difference_in_changes_between_members_as_percent_of_their_mean_size": 1.6}}}, {"quantity": "the largest rise on the whole way from the reactants to the products, any desorption included, in eV", "methods_and_checks": ["Plane-wave PAW DFT on slabs in the DFT code, with no zero-point terms. A learned potential proposed the structures, r²SCAN+rVV10 converged them, and any other method is a single point on those. This sort of step missed our check against measurements. Against 4 measured apparent activation energies, of silanes with silica's OH and of water with Al–CH₃, with zero-point terms added, r²SCAN+rVV10 was off by 0.27 eV on average (31% of their mean size), and too low in 2. On the same structures the error was 0.26 eV (30%) in HSE06-D3(BJ), 0.28 eV (33%) in rev-vdW-DF2, 0.48 eV (56%) in RPBE. Of 5 differences over 0.3 eV between those cases, r²SCAN+rVV10 had the right sign in 3, and was off by 0.45 eV (55%) on average. One reference was measured in supercritical CO₂, and one is our slope through two measured rates. No barrier of a metal precursor, or on a nitride, was checked. As a rough test of energies, one molecule's ligand exchanges in r²SCAN+rVV10 released this share of a whole cycle's measured heat, which includes the film's condensation: 72% for Al₂O₃. RPBE has no dispersion term, so can put a state that dispersion binds, as it does a large adsorbed molecule, far too high. The methods' agreement is therefore also counted without it. A value “on a cluster” is a hybrid's on the slab, corrected to the named method on a cluster that is cut from it, and so isn't independent of that hybrid's."], "members": [{"member": "0", "r²SCAN+rVV10": 1.44, "CCSD(T) on a cluster": 1.6, "HSE06-D3(BJ)": 1.41, "rev-vdW-DF2": 1.4, "RPBE": 2.08, "ωB97M-V": 1.63}, {"member": "1", "r²SCAN+rVV10": 2.05, "CCSD(T) on a cluster": 2.1, "HSE06-D3(BJ)": 1.97, "rev-vdW-DF2": 1.99, "RPBE": 2.36, "ωB97M-V": 2.08}], "agreement": {"margin": 0.03, "all methods but CCSD(T) on a cluster and RPBE": {"on_each_member's_sign": {"agree": 2, "disagree": 0}, "on_each_pair's_order": {"agree": 1, "disagree": 0}}, "all methods": {"on_each_member's_sign": {"agree": 2, "disagree": 0}, "on_each_pair's_order": {"agree": 1, "disagree": 0}}, "HSE06-D3(BJ) against r²SCAN+rVV10": {"on_each_member's_sign": {"agree": 2, "disagree": 0}, "on_each_pair's_order": {"agree": 1, "disagree": 0}, "mean_difference": -0.055, "mean_absolute_difference_as_percent_of_the_mean_size": 3.2, "mean_absolute_difference_in_changes_between_members_as_percent_of_their_mean_size": 8.2}, "rev-vdW-DF2 against r²SCAN+rVV10": {"on_each_member's_sign": {"agree": 2, "disagree": 0}, "on_each_pair's_order": {"agree": 1, "disagree": 0}, "mean_difference": -0.05, "mean_absolute_difference_as_percent_of_the_mean_size": 2.9, "mean_absolute_difference_in_changes_between_members_as_percent_of_their_mean_size": 3.3}, "ωB97M-V against r²SCAN+rVV10": {"on_each_member's_sign": {"agree": 2, "disagree": 0}, "on_each_pair's_order": {"agree": 1, "disagree": 0}, "mean_difference": 0.11, "mean_absolute_difference_as_percent_of_the_mean_size": 6.3, "mean_absolute_difference_in_changes_between_members_as_percent_of_their_mean_size": 26.2}, "CCSD(T) on a cluster against r²SCAN+rVV10": {"on_each_member's_sign": {"agree": 2, "disagree": 0}, "on_each_pair's_order": {"agree": 1, "disagree": 0}, "mean_difference": 0.105, "mean_absolute_difference_as_percent_of_the_mean_size": 6.0, "mean_absolute_difference_in_changes_between_members_as_percent_of_their_mean_size": 18.0}, "RPBE against r²SCAN+rVV10": {"on_each_member's_sign": {"agree": 2, "disagree": 0}, "on_each_pair's_order": {"agree": 1, "disagree": 0}, "mean_difference": 0.475, "mean_absolute_difference_as_percent_of_the_mean_size": 27.2, "mean_absolute_difference_in_changes_between_members_as_percent_of_their_mean_size": 54.1}}}, {"quantity": "the reaction energy, in eV", "methods_and_checks": ["Plane-wave PAW DFT on slabs in the DFT code, with no zero-point terms. A learned potential proposed the structures, r²SCAN+rVV10 converged them, and any other method is a single point on those. This sort of step missed our check against measurements. Against 4 measured apparent activation energies, of silanes with silica's OH and of water with Al–CH₃, with zero-point terms added, r²SCAN+rVV10 was off by 0.27 eV on average (31% of their mean size), and too low in 2. On the same structures the error was 0.26 eV (30%) in HSE06-D3(BJ), 0.28 eV (33%) in rev-vdW-DF2, 0.48 eV (56%) in RPBE. Of 5 differences over 0.3 eV between those cases, r²SCAN+rVV10 had the right sign in 3, and was off by 0.45 eV (55%) on average. One reference was measured in supercritical CO₂, and one is our slope through two measured rates. No barrier of a metal precursor, or on a nitride, was checked. As a rough test of energies, one molecule's ligand exchanges in r²SCAN+rVV10 released this share of a whole cycle's measured heat, which includes the film's condensation: 72% for Al₂O₃. RPBE has no dispersion term, so can put a state that dispersion binds, as it does a large adsorbed molecule, far too high. The methods' agreement is therefore also counted without it. A value “on a cluster” is a hybrid's on the slab, corrected to the named method on a cluster that is cut from it, and so isn't independent of that hybrid's."], "members": [{"member": "0", "r²SCAN+rVV10": -0.44, "CCSD(T) on a cluster": -0.49, "HSE06-D3(BJ)": -0.55, "rev-vdW-DF2": -0.4, "RPBE": -0.06, "ωB97M-V": -0.46}, {"member": "1", "r²SCAN+rVV10": 0.66, "CCSD(T) on a cluster": 0.61, "HSE06-D3(BJ)": 0.61, "rev-vdW-DF2": 0.62, "RPBE": 0.23, "ωB97M-V": 0.61}], "agreement": {"margin": 0.03, "all methods but CCSD(T) on a cluster and RPBE": {"on_each_member's_sign": {"agree": 2, "disagree": 0}, "on_each_pair's_order": {"agree": 1, "disagree": 0}}, "all methods": {"on_each_member's_sign": {"agree": 2, "disagree": 0}, "on_each_pair's_order": {"agree": 1, "disagree": 0}}, "HSE06-D3(BJ) against r²SCAN+rVV10": {"on_each_member's_sign": {"agree": 2, "disagree": 0}, "on_each_pair's_order": {"agree": 1, "disagree": 0}, "mean_difference": -0.08, "mean_absolute_difference_as_percent_of_the_mean_size": 14.5, "mean_absolute_difference_in_changes_between_members_as_percent_of_their_mean_size": 5.5}, "rev-vdW-DF2 against r²SCAN+rVV10": {"on_each_member's_sign": {"agree": 2, "disagree": 0}, "on_each_pair's_order": {"agree": 1, "disagree": 0}, "mean_difference": 0.0, "mean_absolute_difference_as_percent_of_the_mean_size": 7.3, "mean_absolute_difference_in_changes_between_members_as_percent_of_their_mean_size": 7.3}, "ωB97M-V against r²SCAN+rVV10": {"on_each_member's_sign": {"agree": 2, "disagree": 0}, "on_each_pair's_order": {"agree": 1, "disagree": 0}, "mean_difference": -0.035, "mean_absolute_difference_as_percent_of_the_mean_size": 6.4, "mean_absolute_difference_in_changes_between_members_as_percent_of_their_mean_size": 2.7}, "CCSD(T) on a cluster against r²SCAN+rVV10": {"on_each_member's_sign": {"agree": 2, "disagree": 0}, "on_each_pair's_order": {"agree": 1, "disagree": 0}, "mean_difference": -0.05, "mean_absolute_difference_as_percent_of_the_mean_size": 9.1, "mean_absolute_difference_in_changes_between_members_as_percent_of_their_mean_size": 0.0}, "RPBE against r²SCAN+rVV10": {"on_each_member's_sign": {"agree": 2, "disagree": 0}, "on_each_pair's_order": {"agree": 1, "disagree": 0}, "mean_difference": -0.025, "mean_absolute_difference_as_percent_of_the_mean_size": 73.6, "mean_absolute_difference_in_changes_between_members_as_percent_of_their_mean_size": 73.6}}}]}